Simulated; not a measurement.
{"formula": "ScPtGaAl", "space_group": "Cmc2_1", "property": "electric field gradients and quadrupole couplings", "method": {"name": "r²SCAN", "program": "dft", "known_error": "These runs use's own PAW data, which differ from the ground state's."}, "notes": ["The gradients are for atoms at rest. Vzz is the tensor's principal value of largest size. A coupling is the size of eQVzz/h, for the isotope's tabulated quadrupole moment Q (Stone, IAEA, INDC(NDS)-0833, 2021).", "Spin–orbit coupling is left out, which can move the gradients at and beside Pt. In our tests it moved some heavy elements' by next to nothing, and Bi's in Bi₂Se₃ by over half.", "We haven't compared a gradient at Pt with measurement, so the known error doesn't cover it."], "caution": "Some of these results are doubtful; see the notes after them.", "values": {"sites": {"Sc": {"Vzz_1e21_V_per_m2": -3.64, "asymmetry": 0.85, "isotope": "45Sc", "quadrupole_coupling_size_MHz": 19.4, "highest_NQR_line_MHz": 3.82}, "Pt": {"Vzz_1e21_V_per_m2": 12.9, "asymmetry": 0.21, "Vzz_axis": "along c"}, "Ga": {"Vzz_1e21_V_per_m2": 2.72, "asymmetry": 0.3, "isotope": "69Ga", "quadrupole_coupling_size_MHz": 11.3, "highest_NQR_line_MHz": 5.71}, "Al": {"Vzz_1e21_V_per_m2": 1.72, "asymmetry": 0.12, "isotope": "27Al", "quadrupole_coupling_size_MHz": 6.09, "highest_NQR_line_MHz": 1.82}}}, "structure": {"cell": {"a": 4.185, "b": 9.751, "c": 6.679}, "sites": [["Sc", "4a", 0, 0.0773, 0], ["Pt", "4a", 0, 0.207, 0.5007], ["Ga", "4a", 0, 0.3732, 0.7956], ["Al", "4a", 0, 0.3598, 0.1952]], "relaxed_in": "r²SCAN", "starting_structure": "a calculated one from the Open Quantum Materials Database"}, "ground_state": {"method": "r²SCAN", "program": "dft", "energy_above_hull_meV_per_atom": 26, "magnetic_order": "none"}, "notes_on_the_results": {"notes": ["By Löwdin's projections in the DFT code, Pt's d orbitals hold 8.98 electrons, and dxy + dx²−y² − (dxz + dyz)/2 − dz² is +0.02, with z along the axis of Vzz. These counts move charge from anions to cations, so they compare only between sites with like neighbours, and to about 0.03 electron. A positive imbalance makes Vzz more positive, but uneven p orbitals, which aren't counted, often outweigh it.", "The gradient at Pt is what is left of large parts that cancel.", "At Sc, Ga and Al, a coarser mesh of k-points may change the gradient by up to a quarter, or by 0.04 × 10²¹ V/m² where it is small.", "Where the asymmetry is near 1, Vzz's sign and axis say little."]}, "run_times": {"this_property": ["r²SCAN single point with electric field gradients (8 atoms, 2,880 k-points): 3.6 min on 4 vCPUs (Intel Xeon).", "r²SCAN single point with electric field gradients on a coarser k-mesh as a check (8 atoms, 1,350 k-points): 66 s on 4 vCPUs (Intel Xeon).", "r²SCAN single point (8 atoms, 750 k-points): 43 s on 4 vCPUs (AMD EPYC).", "Together these used 22 vCPU-minutes."]}}